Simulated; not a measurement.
{"formula": "Y2PdGe3", "space_group": "P6/mmm", "property": "orbital make-up of the electronic states", "method": {"name": "r²SCAN, with Löwdin's projections of the states", "program": "our DFT code", "known_error": "In our tests on 61 crystals, our DFT code and VASP agreed within 0.05 eV on a centre and 1 point on a share nine times in ten, but another choice of orbitals often changes a share by 10 to 60% of itself, and typically moves a centre by 0.1 eV, or by 0.3 for an early metal's d and 0.7 for a metal's p."}, "notes": ["Our DFT code projects the states on free atoms' orbitals, made orthogonal by Löwdin's method, and our own script averages over energy, so counts and shares are approximate.", "A shell's centre is the mean energy of the middle 80% of its filled states, over all its element's atoms, and its marks are the means around their 10% and 90% points. Its count includes its share of the bonds, so a formally empty shell has one too.", "Energies are from the Fermi level, and states are counted down to −12 eV, or −17 for Y 4d, Ge 4s and Ge 4p. A shell may have gaps between its marks, so its centre is a mean and needn't be a level. Weight in a distant band can pull a mark far out, and the centre too.", "Densities of states are of both spins, and are converged to about 5%, except beside narrow peaks and in dips. Those at the Fermi level are averaged over about 0.1 eV, so beside a steep edge they take in its tail.", "The rest of the states lies in shells that aren't named, such as most elements' outer s, or in no orbital, as between the atoms. Most metals' empty p shells aren't projected on, so their neighbours' counts and shares take in part of that weight.", "The d shell of Y is wide enough to take in part of the neighbours' states, so its weight in the filled states and at the Fermi level can be too high."], "caution": "The crystal's structure or ground state is in some doubt; see the notes after the results.", "values": {"filled_shells": {"Y 4d": {"electrons_per_atom": 2.0, "centre_eV": -2.66, "lower_mark_eV": -8.1, "upper_mark_eV": -0.3}, "Pd 4d": {"electrons_per_atom": 9.3, "centre_eV": -3.93, "lower_mark_eV": -5.3, "upper_mark_eV": -2.3}, "Ge 4s": {"electrons_per_atom": 1.3, "centre_eV": -9.58, "lower_mark_eV": -11.9, "upper_mark_eV": -4.6}, "Ge 4p": {"electrons_per_atom": 3.0, "centre_eV": -3.63, "lower_mark_eV": -7.7, "upper_mark_eV": -1.2}}, "states_at_the_fermi_level_per_eV_per_atom": 0.33, "mean_states_per_eV_per_atom_in_ranges_from_the_fermi_level": {"−1.5 to 0 eV": 0.32, "−0.3 to 0 eV": 0.36, "0 to 0.3 eV": 0.34, "0 to 1.5 eV": 0.42}, "shares_at_the_fermi_level_percent": {"Y 4d": 60, "Ge 4p": 20, "Pd 4d": 8, "Ge 4s": 2, "the rest": 9}, "states_at_the_fermi_level_per_eV_per_atom_of_its_element": {"Y 4d": 0.59, "Pd 4d": 0.16, "Ge 4s": 0.015, "Ge 4p": 0.13}}, "structure": {"cell": {"a": 8.374, "c": 4.076}, "sites": [["Y", "1a", 0, 0, 0], ["Y", "3f", 0.5, 0, 0], ["Pd", "2d", "1/3", "2/3", 0.5], ["Ge", "6m", 0.1677, 0.3354, 0.5]], "relaxed_in": "r²SCAN", "starting_structure": "a calculated one, made by putting other elements into a structure from the Materials Project or the Crystallography Open Database and relaxing it with the learned potential PET-OMat"}, "ground_state": {"method": "r²SCAN", "program": "our DFT code", "energy_above_hull_meV_per_atom": 7, "magnetic_order": "none"}, "notes_on_the_results": {"notes": ["Within 1.5 eV of the Fermi level the density of states, per eV and atom and averaged over about 0.1 eV, is highest (0.75) at +1.30 eV. Within 1.5 eV of the Fermi level it is lowest (0.23) at −0.95 eV.", "The remaining notes are on the crystal's structure and ground state.", "Learned potentials relaxed some other structures of this formula and put them higher, and DFT didn't calculate them, so one may still be lower."]}, "run_times": {"this_property": ["Our DFT code, r²SCAN single point with density of states (12 atoms, 225 k-points, 1,296-point k-mesh for the density of states): 19 s on 16 vCPUs (AMD EPYC)."]}}